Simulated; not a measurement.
{"series": "Wet etching by water, with 1 further water molecule: Ge(SiH₃)–SiH₃, with H or OH on the centre", "what_changes": "the number of OH groups on the centre", "about": "These values are gathered from the members' own records, and the series may have further members that aren't given here. A pair of members is compared in the methods that have both. The methods disagree on it if two put it in opposite orders, each by more than any stated margin, and it's otherwise too close to tell if one is within that margin. Signs are counted likewise. A percentage is null where the mean size is within the margin. Agreement between methods doesn't show that they're right.", "quantities": [{"quantity": "the free-energy barrier at 25 °C, in kJ/mol, as the largest rise from the separate reactants, their complex or an intermediate", "methods_and_checks": ["Each cluster is a free molecule, whose name gives the bond that breaks after a dash, or as atoms 1 and 2 of its SMILES, and one step's rate isn't a film's etch rate. The functionals' values are def2-TZVPD single points by PySCF 2.15.1, in SMD water unless another continuum is named, on B3LYP-D4's structures, which a learned potential proposed, and with B3LYP-D4's vibrations. Any CCSD(T) is Psi4 1.11's DLPNO, with MP2's correction to the basis limit and ωB97M-V's solvation. The separate reactants are the cluster alone, and the etchant with its waters, each at 1 mol/L but for water, which is pure. Every method's barrier is along the path whose top is the lowest found by ωB97M-V, though it may start from a minimum beside that path, and every method's highest free energy is on that same path, which needn't be the lowest by the other methods. These calculations missed their check against measurements. ωB97M-V's barriers are 13 kJ/mol (17%) off on average for molecules in water, and order 49 of 53 clearly different pairs rightly, but its differences are about as far off as the measured ones are large. Against films' etch rates it's 27 kJ/mol (30%) off for Si, Ge and their compounds, and 44 (54%) too low for metals' oxides. It orders only 24 of 35 clear pairs of films rightly, and wrongly makes nitride faster than silica in dilute HF, and Ge slower than Si in H₂O₂."], "members": [{"member": "GeH₂(SiH₃)–SiH₃", "note": "Direct.", "ωB97M-V": 207.6, "PBE0-D3(BJ)": 201.0, "r²SCAN-D4": 201.2, "LC-ωPBE-D3(BJ)": 222.7, "CCSD(T)": 224.3, "ωB97M-V in C-PCM": 210.1}, {"member": "Ge(SiH₃)(OH)₂–SiH₃", "note": "Direct.", "ωB97M-V": 166.2, "PBE0-D3(BJ)": 161.5, "r²SCAN-D4": 158.7, "LC-ωPBE-D3(BJ)": 178.0, "CCSD(T)": 181.6, "ωB97M-V in C-PCM": 167.6}], "agreement": {"margin": 4.0, "all methods": {"on_each_member's_sign": {"agree": 2, "disagree": 0}, "on_each_pair's_order": {"agree": 1, "disagree": 0}}, "PBE0-D3(BJ) against ωB97M-V": {"on_each_member's_sign": {"agree": 2, "disagree": 0}, "on_each_pair's_order": {"agree": 1, "disagree": 0}, "mean_difference": -5.65, "mean_absolute_difference_as_percent_of_the_mean_size": 3.0, "mean_absolute_difference_in_changes_between_members_as_percent_of_their_mean_size": 4.6}, "r²SCAN-D4 against ωB97M-V": {"on_each_member's_sign": {"agree": 2, "disagree": 0}, "on_each_pair's_order": {"agree": 1, "disagree": 0}, "mean_difference": -6.95, "mean_absolute_difference_as_percent_of_the_mean_size": 3.7, "mean_absolute_difference_in_changes_between_members_as_percent_of_their_mean_size": 2.7}, "LC-ωPBE-D3(BJ) against ωB97M-V": {"on_each_member's_sign": {"agree": 2, "disagree": 0}, "on_each_pair's_order": {"agree": 1, "disagree": 0}, "mean_difference": 13.5, "mean_absolute_difference_as_percent_of_the_mean_size": 7.2, "mean_absolute_difference_in_changes_between_members_as_percent_of_their_mean_size": 8.0}, "CCSD(T) against ωB97M-V": {"on_each_member's_sign": {"agree": 2, "disagree": 0}, "on_each_pair's_order": {"agree": 1, "disagree": 0}, "mean_difference": 16.1, "mean_absolute_difference_as_percent_of_the_mean_size": 8.6, "mean_absolute_difference_in_changes_between_members_as_percent_of_their_mean_size": 3.1}, "ωB97M-V in C-PCM against ωB97M-V": {"on_each_member's_sign": {"agree": 2, "disagree": 0}, "on_each_pair's_order": {"agree": 1, "disagree": 0}, "mean_difference": 1.95, "mean_absolute_difference_as_percent_of_the_mean_size": 1.0, "mean_absolute_difference_in_changes_between_members_as_percent_of_their_mean_size": 2.7}}}, {"quantity": "the path's highest free energy above the separate reactants at 25 °C, in kJ/mol", "methods_and_checks": ["Each cluster is a free molecule, whose name gives the bond that breaks after a dash, or as atoms 1 and 2 of its SMILES, and one step's rate isn't a film's etch rate. The functionals' values are def2-TZVPD single points by PySCF 2.15.1, in SMD water unless another continuum is named, on B3LYP-D4's structures, which a learned potential proposed, and with B3LYP-D4's vibrations. Any CCSD(T) is Psi4 1.11's DLPNO, with MP2's correction to the basis limit and ωB97M-V's solvation. The separate reactants are the cluster alone, and the etchant with its waters, each at 1 mol/L but for water, which is pure. Every method's barrier is along the path whose top is the lowest found by ωB97M-V, though it may start from a minimum beside that path, and every method's highest free energy is on that same path, which needn't be the lowest by the other methods. These calculations missed their check against measurements. ωB97M-V's barriers are 13 kJ/mol (17%) off on average for molecules in water, and order 49 of 53 clearly different pairs rightly, but its differences are about as far off as the measured ones are large. Against films' etch rates it's 27 kJ/mol (30%) off for Si, Ge and their compounds, and 44 (54%) too low for metals' oxides. It orders only 24 of 35 clear pairs of films rightly, and wrongly makes nitride faster than silica in dilute HF, and Ge slower than Si in H₂O₂."], "members": [{"member": "GeH₂(SiH₃)–SiH₃", "ωB97M-V": 207.6, "PBE0-D3(BJ)": 201.0, "r²SCAN-D4": 201.2, "LC-ωPBE-D3(BJ)": 222.7, "CCSD(T)": 224.3, "ωB97M-V in C-PCM": 210.1}, {"member": "Ge(SiH₃)(OH)₂–SiH₃", "ωB97M-V": 166.2, "PBE0-D3(BJ)": 161.5, "r²SCAN-D4": 158.7, "LC-ωPBE-D3(BJ)": 178.0, "CCSD(T)": 181.6, "ωB97M-V in C-PCM": 167.6}], "agreement": {"margin": 4.0, "all methods": {"on_each_member's_sign": {"agree": 2, "disagree": 0}, "on_each_pair's_order": {"agree": 1, "disagree": 0}}, "PBE0-D3(BJ) against ωB97M-V": {"on_each_member's_sign": {"agree": 2, "disagree": 0}, "on_each_pair's_order": {"agree": 1, "disagree": 0}, "mean_difference": -5.65, "mean_absolute_difference_as_percent_of_the_mean_size": 3.0, "mean_absolute_difference_in_changes_between_members_as_percent_of_their_mean_size": 4.6}, "r²SCAN-D4 against ωB97M-V": {"on_each_member's_sign": {"agree": 2, "disagree": 0}, "on_each_pair's_order": {"agree": 1, "disagree": 0}, "mean_difference": -6.95, "mean_absolute_difference_as_percent_of_the_mean_size": 3.7, "mean_absolute_difference_in_changes_between_members_as_percent_of_their_mean_size": 2.7}, "LC-ωPBE-D3(BJ) against ωB97M-V": {"on_each_member's_sign": {"agree": 2, "disagree": 0}, "on_each_pair's_order": {"agree": 1, "disagree": 0}, "mean_difference": 13.5, "mean_absolute_difference_as_percent_of_the_mean_size": 7.2, "mean_absolute_difference_in_changes_between_members_as_percent_of_their_mean_size": 8.0}, "CCSD(T) against ωB97M-V": {"on_each_member's_sign": {"agree": 2, "disagree": 0}, "on_each_pair's_order": {"agree": 1, "disagree": 0}, "mean_difference": 16.1, "mean_absolute_difference_as_percent_of_the_mean_size": 8.6, "mean_absolute_difference_in_changes_between_members_as_percent_of_their_mean_size": 3.1}, "ωB97M-V in C-PCM against ωB97M-V": {"on_each_member's_sign": {"agree": 2, "disagree": 0}, "on_each_pair's_order": {"agree": 1, "disagree": 0}, "mean_difference": 1.95, "mean_absolute_difference_as_percent_of_the_mean_size": 1.0, "mean_absolute_difference_in_changes_between_members_as_percent_of_their_mean_size": 2.7}}}, {"quantity": "the free energy of the whole reaction with the neutral reagent, between separate molecules with no explicit water at 25 °C, in kJ/mol", "methods_and_checks": ["Each cluster is a free molecule, whose name gives the bond that breaks after a dash, or as atoms 1 and 2 of its SMILES, and one step's rate isn't a film's etch rate. The functionals' values are def2-TZVPD single points by PySCF 2.15.1, in SMD water unless another continuum is named, on B3LYP-D4's structures, which a learned potential proposed, and with B3LYP-D4's vibrations. Any CCSD(T) is Psi4 1.11's DLPNO, with MP2's correction to the basis limit and ωB97M-V's solvation. The separate reactants are the cluster alone, and the etchant with its waters, each at 1 mol/L but for water, which is pure.", "Against eight measured equilibria, ωB97M-V's net reactions are 28 kJ/mol (109%) too favourable for the four in which HF replaces a borate's OH, and 6 (47%) off on average for the rest."], "members": [{"member": "GeH₂(SiH₃)–SiH₃", "ωB97M-V": -3.8, "PBE0-D3(BJ)": 12.1, "r²SCAN-D4": 2.0, "LC-ωPBE-D3(BJ)": 5.4, "CCSD(T)": 4.0, "ωB97M-V in C-PCM": -3.7}, {"member": "Ge(SiH₃)(OH)₂–SiH₃", "ωB97M-V": -41.9, "PBE0-D3(BJ)": -27.2, "r²SCAN-D4": -40.2, "LC-ωPBE-D3(BJ)": -33.3, "CCSD(T)": -37.3, "ωB97M-V in C-PCM": -43.0}], "agreement": {"margin": 4.0, "all methods": {"on_each_member's_sign": {"agree": 1, "disagree": 0, "too_close_to_tell": 1}, "on_each_pair's_order": {"agree": 1, "disagree": 0}}, "PBE0-D3(BJ) against ωB97M-V": {"on_each_member's_sign": {"agree": 1, "disagree": 0, "too_close_to_tell": 1}, "on_each_pair's_order": {"agree": 1, "disagree": 0}, "mean_difference": 15.3, "mean_absolute_difference_as_percent_of_the_mean_size": 67.0, "mean_absolute_difference_in_changes_between_members_as_percent_of_their_mean_size": 3.1}, "r²SCAN-D4 against ωB97M-V": {"on_each_member's_sign": {"agree": 1, "disagree": 0, "too_close_to_tell": 1}, "on_each_pair's_order": {"agree": 1, "disagree": 0}, "mean_difference": 3.75, "mean_absolute_difference_as_percent_of_the_mean_size": 16.4, "mean_absolute_difference_in_changes_between_members_as_percent_of_their_mean_size": 10.8}, "LC-ωPBE-D3(BJ) against ωB97M-V": {"on_each_member's_sign": {"agree": 1, "disagree": 0, "too_close_to_tell": 1}, "on_each_pair's_order": {"agree": 1, "disagree": 0}, "mean_difference": 8.9, "mean_absolute_difference_as_percent_of_the_mean_size": 38.9, "mean_absolute_difference_in_changes_between_members_as_percent_of_their_mean_size": 1.6}, "CCSD(T) against ωB97M-V": {"on_each_member's_sign": {"agree": 1, "disagree": 0, "too_close_to_tell": 1}, "on_each_pair's_order": {"agree": 1, "disagree": 0}, "mean_difference": 6.2, "mean_absolute_difference_as_percent_of_the_mean_size": 27.1, "mean_absolute_difference_in_changes_between_members_as_percent_of_their_mean_size": 8.4}, "ωB97M-V in C-PCM against ωB97M-V": {"on_each_member's_sign": {"agree": 1, "disagree": 0, "too_close_to_tell": 1}, "on_each_pair's_order": {"agree": 1, "disagree": 0}, "mean_difference": -0.5, "mean_absolute_difference_as_percent_of_the_mean_size": 2.6, "mean_absolute_difference_in_changes_between_members_as_percent_of_their_mean_size": 3.1}}}]}